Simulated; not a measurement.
{"material": "amorphous SiO₂/largely crystalline HfO₂ with an oxide layer of 75% Sc and 25% In", "family": "dipole layers between amorphous silica and largely crystalline hafnia", "design": {"dopant": "Sc", "codopant": "In", "share": 25}, "added_cations_1e14_per_cm2": {"In": 1.81, "Sc": 5.44}, "method": "Learned potentials made this structure. NEP89 quenched the two films, and PET-MAD relaxed them, and then, with every mass set to 25 u, melted the middle of the stack at 5000 K, held it at 3200 K for 4.5 ps, cooled it to 1400 K in 9 ps and then to 100 K, and relaxed it. r²SCAN at 500 eV (PAW, Γ point, dipole correction) then relaxed it for up to 12 steps, towards 0.12 eV/Å. Atoms tagged 0 stayed where the potentials put them, and those tagged 2 moved as one body. The undoped stacks' and crystalline oxides' values were calculated beforehand in the DFT code, with the same PAW files. A threshold shift is the vacuum step of a blank, which is the same stack with a layer of HfO₂, less this stack's.", "check_against_measurements": "This method missed its check: for six elements, differences between mean shifts were 0.32 V off, where 0.25 was allowed and predicting no change gives 0.44. That supports a large change's direction, and not its size. The other quantities are unchecked. No measured shift was compared for In. Measured with Sc alone, in other stacks: −0.05 V for a whole film of its oxide, with fixed charge taken out (Adachi et al., ECS Transactions 11(4), 157, 2007).", "limits": "There is no silicon channel, gate metal or fixed charge, and the layer was put at the interface by hand. The potentials have no explicit long-range electrostatics. PET-MAD's energies favour large dipoles more than r²SCAN's do, so it probably exaggerates differences between layers. The slab's free faces can set its gap. The melt's height is fixed by an assumed volume for each oxide, which the added thickness mostly repeats.", "note": "This is one small glass. Its step scatters from glass to glass by 0.6 to 1.2 V, depending on the layer, so only the mean of many is a prediction. A state's shares are as the DFT code divides it among the atoms, and another division would give other shares.", "zero_of_the_shifts": "The blank only adds HfO₂ to HfO₂, which should shift nothing, yet its vacuum step lies 0.26 ± 0.05 V from that of the stack with no layer, for an unknown cause. So the zero of these shifts is unsure by about that much, and those from the blank were mostly more negative than the measured ones. This layer's mean shift is negative from the blank and positive from the stack with no layer, so the calculation doesn't show which way it moves a threshold.", "threshold_shift_of_all_cells_V": {"mean": -0.006, "standard_error": 0.071, "cells": 124, "mean_from_the_stack_with_no_layer": 0.261}, "r2SCAN": {"vacuum_step_hafnia_less_silica_eV": -2.167, "slab_gap_eV": 3.937, "highest_filled_state_shares": {"O": 0.96, "Si": 0.02, "Hf": 0.0, "Sc": 0.01, "In": 0.0}, "lowest_empty_state_shares": {"O": 0.4, "Si": 0.0, "Hf": 0.59, "Sc": 0.01, "In": 0.0}, "threshold_shift_V": 0.828, "largest_force_left_eV_per_angstrom": 0.757, "dopants": {"In": {"effective_coordination_number": 4.45, "oxygen_bond_angstrom": 2.087, "share_of_its_oxygens_on_Si": 0.7, "share_of_its_oxygens_on_Hf": 0.2}, "Sc": {"effective_coordination_number": 4.64, "oxygen_bond_angstrom": 2.079, "share_of_its_oxygens_on_Si": 0.57, "share_of_its_oxygens_on_Hf": 0.43}}, "Si_O_Si_bridges": 40, "oxygens_on_one_Si": 16, "O_O_bonds": 0}, "structure_from_the_learned_potentials": {"cell_angstrom": [10.5, 10.5, 29.0], "elements": "O Si O O O O Si O O O Si O O O Si O O Si O Si O Si O O O Si O Si Si O Si Si O O O O Si O O O O O Si O O O O O Si Si Si Si O O O O O O O O Si O O Si Si Si O O Si O Si O Hf O O O Hf Hf Hf O O O Hf Hf O O O Hf Hf O O Hf O O O O Hf O O Hf Hf Hf O O O O O O Hf O Hf O O O O O Hf O Hf Hf O Hf O Hf O O O O O O Hf O Hf O O O O O Hf Hf O O O O O O O O O O O O Sc In Sc In O Sc Sc O O O Sc Sc", "tags": "10101111011001011011101010001011110111000010000100101010010000010110110022222221112212211212111112211222112221112121212121212121221122121211121111111111111111111111", "positions_angstrom": [[5.743, 9.924, 12.794], [9.276, 6.598, 8.892], [1.143, 10.109, 9.951], [2.996, 5.014, 5.175], [7.087, 1.328, 11.48], [7.979, 8.378, 12.667], [8.794, 5.304, 11.504], [10.475, 10.123, 12.397], [1.563, 6.036, 6.906], [8.674, 6.418, 10.351], [0.011, 0.222, 10.937], [9.256, 2.443, 7.46], [2.486, 1.594, 8.9], [5.772, 7.293, 11.797], [8.118, 1.306, 7.349], [9.109, 0.107, 10.15], [7.261, 5.001, 11.916], [5.619, 5.34, 8.446], [3.166, 0.408, 11.403], [2.645, 0.254, 9.888], [7.151, 1.238, 14.24], [3.418, 9.474, 7.429], [5.524, 3.941, 14.82], [8.483, 7.932, 8.374], [4.177, 2.392, 16.592], [4.455, 5.193, 5.878], [5.246, 6.572, 5.516], [1.819, 4.564, 6.242], [6.339, 1.028, 12.903], [4.248, 5.209, 7.536], [3.43, 0.98, 16.842], [0.516, 3.376, 10.393], [9.38, 10.49, 15.307], [9.594, 4.062, 10.901], [0.328, 7.123, 8.838], [4.81, 4.756, 12.416], [6.574, 8.726, 11.909], [4.988, 2.012, 12.984], [0.644, 3.569, 8.747], [4.739, 2.2, 7.592], [10.146, 8.079, 6.464], [4.772, 8.794, 6.853], [8.746, 7.317, 13.652], [6.522, 4.073, 7.927], [7.016, 1.912, 6.315], [3.622, 9.763, 9.032], [6.17, 6.789, 7.974], [6.802, 9.482, 10.476], [5.922, 2.996, 6.836], [5.887, 7.631, 6.6], [7.542, 0.438, 10.176], [8.675, 8.676, 6.948], [1.852, 0.979, 13.958], [8.685, 10.321, 6.997], [0.348, 1.852, 11.008], [0.257, 4.085, 6.139], [2.465, 3.141, 6.764], [1.689, 3.935, 11.341], [2.119, 8.528, 7.282], [7.323, 1.287, 8.763], [10.026, 3.853, 7.593], [3.101, 0.407, 6.696], [5.366, 3.873, 5.576], [5.817, 5.661, 11.546], [0.922, 7.451, 7.345], [10.031, 3.903, 15.614], [9.457, 6.045, 12.793], [9.201, 5.213, 7.993], [4.685, 3.553, 13.506], [5.416, 5.361, 10.02], [3.167, 1.871, 7.444], [7.318, 8.254, 6.11], [9.772, 2.437, 22.295], [8.417, 9.441, 23.756], [3.166, 5.936, 23.766], [8.417, 5.936, 23.757], [9.785, 5.936, 22.289], [7.115, 4.184, 23.395], [9.785, 9.438, 22.287], [9.519, 4.133, 18.308], [3.723, 10.248, 15.862], [6.994, 2.418, 19.83], [1.87, 7.686, 23.396], [7.122, 7.687, 23.387], [10.357, 5.421, 16.215], [8.358, 0.701, 21.805], [5.967, 2.439, 23.824], [0.324, 2.478, 18.381], [8.195, 7.698, 19.685], [3.109, 4.179, 21.814], [2.432, 8.752, 14.052], [1.862, 0.689, 23.403], [9.529, 7.642, 18.132], [4.266, 9.45, 20.174], [9.526, 5.964, 20.114], [7.014, 5.921, 19.851], [5.642, 9.447, 18.579], [0.714, 2.437, 23.825], [5.638, 4.184, 22.011], [5.529, 2.544, 18.399], [2.828, 4.218, 19.7], [4.532, 5.937, 22.293], [0.389, 4.184, 22.012], [5.977, 5.942, 23.815], [5.276, 5.924, 16.429], [9.524, 2.381, 20.127], [3.121, 7.689, 21.811], [5.636, 0.691, 22.011], [4.52, 2.438, 22.302], [1.73, 2.399, 19.941], [2.87, 0.719, 19.749], [1.578, 7.484, 18.027], [5.978, 9.435, 23.817], [9.737, 0.639, 18.188], [5.647, 7.688, 21.999], [6.742, 4.184, 17.952], [7.115, 0.69, 23.394], [7.005, 9.53, 19.983], [4.532, 9.438, 22.295], [0.265, 9.261, 18.113], [3.158, 2.44, 23.784], [2.848, 7.683, 19.656], [8.359, 4.178, 21.807], [8.099, 4.172, 19.688], [0.725, 5.94, 23.82], [4.332, 0.582, 18.25], [3.166, 9.44, 23.767], [4.291, 2.459, 20.059], [0.388, 0.691, 22.012], [3.107, 0.7, 21.816], [5.52, 6.074, 18.433], [4.243, 6.046, 20.104], [1.864, 4.184, 23.402], [8.409, 2.439, 23.774], [4.22, 4.335, 18.21], [0.399, 7.688, 22.002], [1.708, 5.922, 19.953], [8.372, 7.689, 21.802], [8.262, 0.693, 19.649], [0.274, 5.87, 18.402], [6.745, 7.786, 18.161], [0.724, 9.434, 23.818], [1.094, 9.306, 16.332], [9.505, 9.404, 20.106], [1.734, 9.539, 19.555], [2.537, 6.216, 15.532], [7.687, 6.744, 14.69], [8.436, 3.618, 15.428], [10.456, 2.537, 16.355], [0.372, 4.083, 14.209], [1.554, 4.19, 18.083], [6.868, 0.733, 17.88], [3.798, 4.561, 16.027], [1.576, 2.764, 13.038], [2.76, 8.305, 15.995], [7.027, 5.102, 15.627], [2.027, 1.128, 17.705], [0.432, 9.828, 14.311], [8.303, 1.334, 15.844], [3.181, 3.657, 14.112], [10.149, 7.808, 14.317], [4.201, 7.889, 18.111], [0.846, 6.122, 14.537], [3.344, 10.362, 13.327]]}, "structure_after_r2SCAN": {"cell_angstrom": [10.5, 10.5, 29.0], "elements": "O Si O O O O Si O O O Si O O O Si O O Si O Si O Si O O O Si O Si Si O Si Si O O O O Si O O O O O Si O O O O O Si Si Si Si O O O O O O O O Si O O Si Si Si O O Si O Si O Hf O O O Hf Hf Hf O O O Hf Hf O O O Hf Hf O O Hf O O O O Hf O O Hf Hf Hf O O O O O O Hf O Hf O O O O O Hf O Hf Hf O Hf O Hf O O O O O O Hf O Hf O O O O O Hf Hf O O O O O O O O O O O O Sc In Sc In O Sc Sc O O O Sc Sc", "tags": "10101111011001011011101010001011110111000010000100101010010000010110110022222221112212211212111112211222112221112121212121212121221122121211121111111111111111111111", "positions_angstrom": [[5.898, 9.949, 12.774], [9.276, 6.598, 8.892], [1.235, 10.109, 10.095], [2.996, 5.014, 5.175], [7.269, 1.327, 11.458], [8.12, 8.442, 12.554], [8.843, 5.34, 11.513], [10.364, 10.326, 12.428], [1.563, 6.036, 6.906], [8.667, 6.428, 10.349], [0.034, 0.298, 10.93], [9.256, 2.443, 7.46], [2.486, 1.594, 8.9], [5.867, 7.326, 11.799], [8.118, 1.306, 7.349], [9.198, 0.126, 10.043], [7.321, 5.033, 11.964], [5.619, 5.34, 8.446], [3.315, 0.599, 11.354], [2.707, 0.294, 9.902], [7.472, 1.148, 14.182], [3.418, 9.474, 7.429], [5.699, 4.045, 14.667], [8.483, 7.932, 8.374], [4.323, 2.602, 16.271], [4.455, 5.193, 5.878], [5.246, 6.572, 5.516], [1.819, 4.564, 6.242], [6.566, 1.019, 12.892], [4.248, 5.209, 7.536], [3.606, 1.163, 16.43], [0.566, 3.432, 10.369], [9.681, 10.273, 15.587], [9.666, 4.117, 10.92], [0.328, 7.123, 8.838], [4.855, 4.777, 12.331], [6.683, 8.751, 11.861], [5.233, 2.011, 12.986], [0.644, 3.569, 8.747], [4.739, 2.2, 7.592], [10.146, 8.079, 6.464], [4.772, 8.794, 6.853], [8.91, 7.459, 13.589], [6.522, 4.073, 7.927], [7.016, 1.912, 6.315], [3.622, 9.763, 9.032], [6.17, 6.789, 7.974], [6.868, 9.497, 10.422], [5.922, 2.996, 6.836], [5.887, 7.631, 6.6], [7.626, 0.436, 10.136], [8.675, 8.676, 6.948], [2.005, 1.017, 13.87], [8.685, 10.321, 6.997], [0.399, 1.914, 10.979], [0.257, 4.085, 6.139], [2.465, 3.141, 6.764], [1.808, 3.987, 11.208], [2.119, 8.528, 7.282], [7.323, 1.287, 8.763], [10.026, 3.853, 7.593], [3.101, 0.407, 6.696], [5.366, 3.873, 5.576], [5.894, 5.7, 11.527], [0.922, 7.451, 7.345], [10.141, 4.038, 15.207], [9.527, 6.113, 12.767], [9.201, 5.213, 7.993], [4.85, 3.56, 13.407], [5.486, 5.39, 10.015], [3.167, 1.871, 7.444], [7.318, 8.254, 6.11], [9.921, 2.696, 21.862], [8.566, 9.7, 23.323], [3.316, 6.196, 23.333], [8.566, 6.195, 23.324], [9.934, 6.195, 21.856], [7.265, 4.443, 22.962], [9.934, 9.697, 21.854], [9.702, 4.359, 17.898], [4.054, 10.464, 15.454], [7.15, 2.682, 19.406], [2.019, 7.945, 22.963], [7.271, 7.946, 22.954], [10.515, 5.549, 15.805], [8.508, 0.96, 21.372], [6.116, 2.698, 23.391], [0.5, 2.737, 17.998], [8.37, 7.949, 19.251], [3.258, 4.438, 21.382], [2.663, 8.798, 13.784], [2.012, 0.948, 22.97], [9.702, 7.864, 17.691], [4.402, 9.691, 19.749], [9.675, 6.215, 19.676], [7.168, 6.174, 19.444], [5.809, 9.693, 18.157], [0.864, 2.696, 23.392], [5.787, 4.444, 21.578], [5.675, 2.798, 17.985], [2.974, 4.456, 19.287], [4.682, 6.196, 21.86], [0.538, 4.443, 21.58], [6.126, 6.201, 23.382], [5.338, 6.178, 16.056], [9.678, 2.66, 19.735], [3.27, 7.948, 21.378], [5.786, 0.95, 21.578], [4.67, 2.697, 21.869], [1.89, 2.641, 19.535], [3.008, 0.925, 19.315], [1.763, 7.641, 17.55], [6.127, 9.694, 23.384], [9.876, 0.958, 17.847], [5.797, 7.948, 21.566], [6.919, 4.457, 17.533], [7.265, 0.949, 22.961], [7.142, 9.784, 19.58], [4.681, 9.698, 21.862], [0.339, 9.55, 17.528], [3.308, 2.699, 23.351], [2.953, 7.943, 19.215], [8.509, 4.437, 21.374], [8.267, 4.436, 19.269], [0.875, 6.2, 23.387], [4.496, 0.795, 17.848], [3.315, 9.699, 23.334], [4.447, 2.686, 19.637], [0.538, 0.95, 21.579], [3.257, 0.96, 21.383], [5.668, 6.344, 18.034], [4.378, 6.328, 19.671], [2.013, 4.443, 22.969], [8.558, 2.698, 23.342], [4.42, 4.561, 17.857], [0.549, 7.947, 21.569], [1.841, 6.148, 19.527], [8.521, 7.948, 21.369], [8.4, 0.952, 19.269], [0.435, 6.11, 17.941], [6.903, 8.035, 17.758], [0.874, 9.693, 23.385], [1.591, 9.551, 16.032], [9.64, 9.653, 19.67], [1.855, 9.78, 19.057], [2.674, 6.308, 15.179], [7.896, 7.015, 14.726], [8.561, 3.768, 15.033], [10.544, 2.656, 15.97], [0.549, 4.167, 13.851], [1.766, 4.413, 17.618], [7.081, 0.958, 17.469], [3.887, 4.739, 15.761], [1.768, 2.739, 12.853], [3.078, 8.306, 15.726], [7.181, 5.254, 15.378], [2.2, 1.371, 17.285], [0.668, 9.898, 14.189], [8.623, 1.323, 15.781], [3.334, 3.623, 13.97], [10.384, 7.934, 14.098], [4.339, 8.162, 17.674], [1.034, 6.215, 14.127], [3.589, 10.438, 13.259]]}, "run_times": ["melt and quench of 2 cells with the learned potential PET-MAD, 64 runs (164 atoms): 2,433 to 5,319 s each on 4 vCPUs (AMD EPYC, Intel Xeon).", "r²SCAN relaxation, 126 runs (164 atoms): 102 to 1,076 s each on 16 vCPUs (AMD EPYC, Intel Xeon).", "HSE06 single point, 4 runs (164 atoms): 652 to 1,494 s each on 16 vCPUs (AMD EPYC, Intel Xeon)."]}